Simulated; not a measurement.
{"formula": "Sr2GaWO6", "space_group": "P2_1/c", "property": "electronic permittivity and Born charges", "method": {"name": "HSE06 perturbation theory, with the ions held, on the structure from r²SCAN+U (U = 3 eV on W), in its magnetic order", "program": "dft", "known_error": "In our tests of HSE06 on 15 magnetic insulators, beside four in which it gave no value or didn't finish, the electronic permittivity was typically 6% from the measured one, and no crystal's mean error was much over 10%, except in two compounds of Eu, whose values were 20 and 51% too high, but no tested crystal had a moment on a 4d or 5d metal."}, "notes": ["The indices and the reflectance, at normal incidence, hold well below the gap and above the vibrations, and the polarisability is by Clausius and Mossotti's relation. A single permittivity is a mean over directions, and the single index and the reflectance follow from the mean electronic permittivity. The principal indices are listed lowest first, and the birefringence is their spread.", "Tensors have x along a and y in the plane of a and b, and a Born tensor is that of the atom at its site's listed position, with a row for each direction of the field. An element's sites are numbered in the structure's order.", "The structure's stability wasn't tested in HSE06.", "The values leave out spin–orbit coupling.", "The remaining notes are on the crystal's structure and ground state.", "The gap in r²SCAN+U may be too narrow, but a U on Mo or W can also open a gap in a crystal that is really a metal.", "The magnetic orders were compared without spin–orbit coupling, which is strong on W, and can change which is lowest.", "r²SCAN+U can choose the wrong magnetic order, or give one to a crystal that really has none.", "A U can give moments to a compound with one d electron that really has none, as it does the metal SrVO₃, and VO₂, whose ions really pair."], "caution": "Some of these results are doubtful; see the notes after them.", "structure": {"cell": {"a": 5.571, "b": 5.535, "c": 9.654, "beta": 125.16}, "sites": [["Sr", "4e", 0.2486, 0.0017, 0.7494], ["Ga", "2a", 0, 0, 0], ["W", "2d", 0.5, 0, 0.5], ["O", "4e", 0.2196, 0.2514, 0.4756], ["O", "4e", 0.2403, 0.7547, 0.4801], ["O", "4e", 0.2905, -0.001, 0.2475]], "relaxed_in": "r²SCAN+U (U = 3 eV on W)", "starting_structure": "a calculated one from the Alexandria database"}, "values": {"electronic_permittivity": 4.45, "refractive_index": 2.11, "principal_refractive_indices": [2.097, 2.107, 2.128], "birefringence": 0.031, "reflectance_below_the_gap": 0.127, "electronic_polarisability_Å3_per_formula_unit": 15.5, "electronic_permittivity_tensor": [[4.44, 0, 0], [0, 4.4, 0], [0, 0, 4.53]], "born_charges_e": [{"site": "Sr", "mean": 2.57, "tensor": [[2.62, -0.04, 0.05], [0.06, 2.57, 0.02], [-0.04, 0.02, 2.5]]}, {"site": "Ga", "mean": 4.29, "tensor": [[4.31, -0.05, -0.22], [-0.09, 4.28, -0.02], [0.24, -0.02, 4.28]]}, {"site": "W", "mean": 6.05, "tensor": [[6.24, 0.67, 0.25], [0.64, 6.18, 0.11], [-0.04, 0, 5.72]]}, {"site": "O1", "mean": -2.51, "tensor": [[-2.93, 1.0, -0.13], [1.04, -2.89, 0.13], [-0.18, 0.09, -1.71]]}, {"site": "O2", "mean": -2.68, "tensor": [[-3.1, -1.29, -0.16], [-1.31, -3.12, -0.19], [-0.11, -0.09, -1.83]]}, {"site": "O3", "mean": -2.53, "tensor": [[-1.86, -0.09, 0.22], [-0.09, -1.78, -0.05], [0.23, 0.02, -3.96]]}]}, "ground_state": {"method": "r²SCAN+U", "program": "dft", "energy_above_hull_meV_per_atom": 28, "magnetic_order": "ferromagnetic"}, "notes_on_the_results": {"notes": ["Where the gap without exact exchange is narrow or closed, as it is here, HSE06's electronic permittivity can be far off.", "The remaining notes are on the crystal's structure and ground state.", "The lowest calculated mixture of competing phases rests on the fitted energy of W, with which that metal's compounds are usually off by 0.1 eV for each of its atoms, and seldom by over 0.3. Alloys and other metal-rich compounds of W are left out in r²SCAN+U, and one of them might lower the mixture."]}, "run_times": {"this_property": ["HSE06 single point (20 atoms, 36 k-points, spin-polarised): 8.2 min on 16 vCPUs (Intel Xeon).", "HSE06 DFPT permittivity and Born charges with their ground state (20 atoms, 36 k-points, further k-points of its own for the field's response, spin-polarised): 8.6 min on 32 vCPUs (Intel Xeon).", "Together these used 6.8 vCPU-hours."]}}